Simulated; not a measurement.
{"formula": "Y2FeRh5B2", "space_group": "P4/mbm", "property": "relaxed structure and formation energy", "method": {"name": "r²SCAN", "program": "dft", "known_error": "On magnetic metals in our tests, it missed measured formation enthalpies by 0.08 eV per atom and volumes by 2% on average. Its competing phases and elements may have used any of our builds. Put on one zero, their energies agreed within 0.13 meV per atom in nine of ten, but about one magnetic run in fifty ended in another state."}, "notes": ["A learned potential took the relaxation's first steps, and DFT finished it. No distortion of lower symmetry was looked for, except any that an order of spins or orbitals brings, so the crystal may be unstable against one.", "The hull is built from a list of measured and predicted phases of these elements, in the same method. Most of those were relaxed by a learned potential and then loosely by DFT, which in a few left the potential's cell as it was.", "In our tests the cohesive energies of 22 transition metals missed by 0.4 eV per atom on average, and a compound carries its elements' errors in proportion.", "The states at the Fermi level are averaged over about 0.1 eV.", "A label such as Rh1 counts that element's sites, in the structure's order.", "Our list of phases has no other structure of this formula, so none was compared.", "r²SCAN puts the magnetic metals Cr, Fe and Co too low in energy beside many of their compounds, so one that has been made can seem unstable, most of all where that element is among its competing phases. In our tests, the formation energies of CoSb, Co₂P, Zr₂Co, HfCo₂, FeGe, FeSi and Cr₃Si lay about 0.1 to 0.2 eV per atom above measured ones, but those of Pt's alloys with Cr or Fe (CrPt₃, FePt, FePt₃ and Fe₃Pt) lay about as far below.", "r²SCAN can give a metal moments that are too large, or that the real one lacks, and can choose the wrong order."], "values": {"formation_energy_eV_per_atom": -0.712, "energy_above_hull_meV_per_atom": 33, "cohesive_energy_eV_per_atom": 5.96, "band_gap_eV": 0.0, "states_at_fermi_level_per_eV_per_atom": 0.37, "unenhanced_sommerfeld_coefficient_mJ_per_K2_per_mol_of_atoms": 0.88, "density_g_per_cm3": 9.06, "volume_Å3_per_atom": 14.11, "magnetic_order": "ferromagnetic", "kind_of_order_is_decided_in_this_method": true, "net_moment_μB_per_formula_unit": 4.61, "dimensions_of_bonding": 3, "is_polar": false, "nearest_neighbours_Å": {"Rh–B": 2.24, "Fe–Rh": 2.68, "Y–B": 2.7}, "neighbours": {"Y": "3 B (1 at 2.70 and 2 at 2.87 Å), 10 Rh (2 at 2.83, 4 at 2.91 and 4 at 2.98 Å) and 2 Y at 3.15 Å", "Fe": "8 Rh at 2.68 Å [cube]", "Rh1": "4 B at 2.27 Å, 4 Rh at 2.74 Å and 4 Y at 2.83 Å", "Rh2": "2 B at 2.24 Å (90° apart), 2 Fe at 2.68 Å, 6 Rh at 2.74 to 3.15 Å and 4 Y (2 at 2.91 and 2 at 2.98 Å)", "B": "6 Rh (4 at 2.24 and 2 at 2.27 Å) and 3 Y (1 at 2.70 and 2 at 2.87 Å)"}, "shortest_distances_of_other_pairs_Å": {"Fe–Fe": 3.15, "Y–Fe": 3.49}, "lowest_mixture_of_other_formulas": [{"formula": "YRh3B", "space_group": "Pm-3m", "share_of_atoms": 0.75, "formation_energy_eV_per_atom": -0.828, "structure_is_from": "the Materials Project"}, {"formula": "Fe2B", "space_group": "I4/mcm", "share_of_atoms": 0.15, "formation_energy_eV_per_atom": -0.243, "structure_is_from": "the Materials Project"}, {"formula": "YRh", "space_group": "Pm-3m", "share_of_atoms": 0.1, "formation_energy_eV_per_atom": -0.874, "structure_is_from": "the Materials Project"}], "energy_above_that_mixture_meV_per_atom": 33}, "structure": {"cell": {"a": 9.463, "c": 3.152}, "sites": [["Y", "4g", 0.1759, 0.6759, 0], ["Fe", "2a", 0, 0, 0], ["Rh", "2c", 0, 0.5, 0.5], ["Rh", "8j", 0.0692, 0.2185, 0.5], ["B", "4g", 0.378, 0.878, 0]], "relaxed_in": "r²SCAN", "before_relaxation": {"source": "a calculated one from the Alexandria database", "space_group": "P4/mbm", "cell": {"a": 9.5, "c": 3.191}, "sites": [["Y", "4g", 0.1761, 0.6761, 0], ["Fe", "2a", 0, 0, 0], ["Rh", "2c", 0, 0.5, 0.5], ["Rh", "8j", 0.069, 0.2186, 0.5], ["B", "4g", 0.3771, 0.8771, 0]]}}, "notes_on_the_results": {"notes": ["The formation energy is relative to hcp Y (ferromagnetic in r²SCAN, unlike the real metal; the moments lower that metal by about 40 meV per Y atom), ferromagnetic bcc Fe, fcc Rh and α-rhombohedral B."]}, "run_times": {"relaxation_and_ground_state": ["The learned potential PET-OMat, first guess at the structure, which DFT may not use (20 atoms): 9 s on 4 vCPUs (AMD EPYC).", "r²SCAN single point, 2 runs (20 atoms): 11 s (32 k-points, spin-polarised) and 17 s (162 k-points, light settings) on 4 vCPUs.", "r²SCAN single point, 15 runs (spin-polarised): from 7 s (20 atoms, 162 k-points, light settings) to 3.3 min (80 atoms, 96 k-points) on 16 vCPUs, summing to 12 min.", "r²SCAN relaxation, 3 runs (spin-polarised): from 16 s (20 atoms, 144 k-points, 5 steps) to 86 s (40 atoms, 162 k-points, 4 steps) on 16 vCPUs, summing to 2.9 min.", "r²SCAN single point with band energies (20 atoms, 324 k-points, bands at 108 k-points, spin-polarised): 21 s on 16 vCPUs (AMD EPYC).", "Together these used 4.1 vCPU-hours."]}}